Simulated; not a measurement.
{"property": "segregation of a dopant, solute or vacancy to a planar fault", "host": "Al", "host_structure": "fcc", "fault": "coherent twin boundary on (1 1 1)", "guest": "Cd on a site of Al", "series": ["Guests on sites of Al at the coherent twin boundary on (1 1 1) in fcc Al"], "definition": "A segregation energy is that of the cell with the guest at a site, less that with it at the reference, 9.2 Å from the fault's middle. A negative one means that the fault binds the guest.", "method": "r²SCAN in VASP 6.6.1, with plane waves and PAW, in a fixed periodic cell of 192 sites, in which the faults lie 18 Å apart and the guest 9.8 Å from its images. The learned potential PET-MAD, which knows no charge, relaxed 15 starts, with the guest or its neighbours pushed off each site. r²SCAN relaxed every atom, from each ideal site, with no shake to break a start's symmetry. It took the PAW files Al and Cd, and our own optimiser moved the atoms. Any Bader charges are critic2's, on VASP's grid, and any moments are within the PAW spheres. The plane waves had a cutoff of 350 eV, with Gaussian smearing of 0.2 eV, and energies are taken to zero width. It was relaxed on 4×4×1 k-points, and its energy is on 10×10×2. Each final structure was run with and without spin, on the coarser mesh, and the lower state kept. PBEsol and RPBE repeated the main sites as single points on r²SCAN's structures, at 350 and 350 eV. The structures were scaled by 1.007 for PBEsol and 1.018 for RPBE, which brings the pure host to that functional's own volume. There is no spin–orbit coupling, and no vibration or temperature. Neighbours are listed out to 3.44 Å, or to 1.22 times the nearest one's distance if that is more. The clean fault's and the perfect crystal's values are from smaller cells, with their own meshes and cutoffs.", "known_errors": "No segregation energy has been checked directly. The changes that they imply in an intrinsic fault's energy missed their check against four measured alloys of Cu and Ag, with 5 to 10% of solute: all fell, as measured, but the median error was 75% (8 mJ/m²), and the three of Cu fell too far. Wider or longer cells, or denser k-meshes, moved the energies of ten substitutional solutes in nonmagnetic elemental metals by 0.005 eV (5%) on average, and at most by 0.02. Larger cells weren't tried in compounds. A search with three times the starts and no symmetry changed one of 13 cases drawn at random, none of them an interstitial, by over 0.01 eV. That was Ni in TiN, by 0.06, which can leave its site in several directions. A metal's expansion is an estimate, corrected by the finer mesh's stress and a guessed stiffness, and can differ by 0.05 Å from its relaxed structure's. Any checks and tests that are quoted were made in another program, our DFT code, on like cells. On six nonmagnetic solutes in metals, the two programs' segregation energies differed on average by 0.005 eV (6%) in r²SCAN, and 0.006 (9%) in PBEsol and RPBE.", "segregation_energy_on_the_site_nearest_the_fault's_middle_eV": {"r2SCAN": -0.027, "PBEsol": -0.024, "RPBE": -0.029}, "agreement": "The methods agree on the sign. They span 0.005, or 19% of their mean size.", "sites": [{"height_ang": 0.0, "segregation_energy_eV": {"r2SCAN": -0.027, "PBEsol": -0.024, "RPBE": -0.029}, "r2SCAN": {"without_the_guest": {"stacking": "hexagonal", "neighbours_ang": "6 Al at 2.821, 6 Al at 2.838"}, "neighbours_ang": "6 Al at 2.867, 6 Al at 2.893", "move_off_the_site_ang": 0.0, "bader_charge_e": -0.8, "segregation_on_the_coarser_mesh_eV": -0.052}}, {"height_ang": -2.32, "segregation_energy_eV": {"r2SCAN": 0.011, "PBEsol": 0.007, "RPBE": -0.001}, "r2SCAN": {"without_the_guest": {"stacking": "cubic", "neighbours_ang": "9 Al at 2.820, 3 Al at 2.838"}, "neighbours_ang": "6 Al at 2.864, 3 Al at 2.871, 3 Al at 2.903", "move_off_the_site_ang": 0.01, "bader_charge_e": -0.7, "segregation_on_the_coarser_mesh_eV": -0.02}}, {"height_ang": -4.62, "segregation_energy_eV": {"r2SCAN": -0.005}, "r2SCAN": {"without_the_guest": {"stacking": "cubic", "neighbours_ang": "9 Al at 2.820, 3 Al at 2.824"}, "neighbours_ang": "6 Al at 2.864, 6 Al at 2.879", "move_off_the_site_ang": 0.0, "bader_charge_e": -0.8, "segregation_on_the_coarser_mesh_eV": -0.033}}, {"height_ang": -6.93, "segregation_energy_eV": {"r2SCAN": -0.004}, "r2SCAN": {"without_the_guest": {"stacking": "cubic", "neighbours_ang": "12 Al at 2.822"}, "neighbours_ang": "6 Al at 2.865, 6 Al at 2.880", "move_off_the_site_ang": 0.0, "bader_charge_e": -0.8, "segregation_on_the_coarser_mesh_eV": -0.017}}, {"height_ang": -9.24, "role": "the reference", "stands_at_eV": 0.0, "r2SCAN": {"without_the_guest": {"stacking": "cubic", "neighbours_ang": "12 Al at 2.821"}, "neighbours_ang": "6 Al at 2.864, 6 Al at 2.878", "move_off_the_site_ang": 0.0, "bader_charge_e": -0.8}}], "change_in_the_fault's_energy_for_each_percent_of_those_sites_mJ_per_m2": {"about": "It's an estimate for dilute guests spread at random, with no segregation. One part sums the energies on the 5 atomic planes of Al nearest the fault, and is uncertain by about 0.6, from the reference alone. The other is from the clean fault's energies in our DFT code under biaxial strains of ±2%, as each per cent changes the lattice by +0.146%, taken as alike along all axes.", "r2SCAN": -0.3, "its_parts": {"from_the_sites": -0.4, "from_the_lattice": 0.1}}, "relaxation_volume_at_the_reference_from_the_cell's_pressure_r2SCAN_ang3": 7.0, "clean_fault_r2SCAN": {"energy_mJ_per_m2": 64.7, "expansion_along_the_normal_ang": 0.02, "volume_for_each_site_ang3": 15.91}, "perfect_crystal_r2SCAN": {"space_group": "Fm-3m (225)", "unstrained_cell_to_which_the_indices_refer": {"a_ang": 3.989, "b_ang": 3.989, "c_ang": 3.989, "alpha": 90.0, "beta": 90.0, "gamma": 90.0}, "bulk_modulus_at_fixed_shape_and_sites_GPa": 93}, "structures_r2SCAN": {"about": "The atoms are those nearest the guest, in Å from it, with z along the fault's normal.", "cell_ang": [[8.462, -4.885, 0.0], [0.0, 9.771, 0.0], [0.0, 0.0, 36.941]], "at_a_height_of_0.0_ang": ["Cd 0.000 0.000 0.000", "Al 1.439 2.480 0.000", "Al 2.867 0.006 0.000", "Al -1.429 -2.486 0.000", "Al 1.429 -2.486 0.000", "Al -2.867 0.006 0.000", "Al -1.439 2.480 0.000", "Al -1.431 0.826 -2.374", "Al -1.431 0.826 2.374", "Al 0.000 -1.653 -2.374", "Al 0.000 -1.653 2.374", "Al 1.431 0.826 -2.374", "Al 1.431 0.826 2.374", "Al -2.814 -1.625 -2.329", "Al -2.814 -1.625 2.329", "Al 2.814 -1.625 -2.329", "Al 2.814 -1.625 2.329", "Al 0.000 3.250 -2.329", "Al 0.000 3.250 2.329", "Al -4.228 -2.441 0.000", "Al 0.000 4.882 0.000", "Al 4.228 -2.441 0.000", "Al -2.828 3.259 -2.334", "Al -2.828 3.259 2.334", "Al 1.408 -4.078 -2.334", "Al 1.408 -4.078 2.334", "Al -1.411 -0.815 -4.647", "Al -1.411 -0.815 4.647", "Al 0.000 1.629 -4.647", "Al 0.000 1.629 4.647"], "at_the_reference": ["Cd 0.000 0.000 0.000", "Al 1.432 2.480 0.000", "Al 2.864 0.000 0.000", "Al -1.432 -2.480 0.000", "Al 1.432 -2.480 0.000", "Al -2.864 0.000 0.000", "Al -1.432 2.480 0.000", "Al 1.434 0.828 -2.355", "Al -1.434 -0.828 2.355", "Al 1.434 -0.828 2.355", "Al 0.000 -1.655 -2.355", "Al 0.000 1.655 2.355", "Al -1.434 0.828 -2.355", "Al 2.818 1.627 2.314", "Al -2.818 -1.627 -2.314", "Al 0.000 -3.254 2.314", "Al 2.818 -1.627 -2.314", "Al -2.818 1.627 2.314", "Al 0.000 3.254 -2.314", "Al 0.000 -4.885 0.000", "Al -4.231 2.443 0.000", "Al 2.828 -3.259 2.317", "Al 1.409 -4.078 -2.317", "Al -1.409 4.078 2.317", "Al -2.828 3.259 -2.317", "Al 1.411 0.815 4.634", "Al -1.411 -0.815 -4.634", "Al 0.000 -1.630 4.634", "Al 1.411 -0.815 -4.634", "Al -1.411 0.815 4.634"]}, "run_times": ["r²SCAN relaxation of the perfect crystal, in VASP (1 atoms): 258 s on 16 vCPUs (AMD EPYC).", "r²SCAN relaxation of a fault, with single points of it and of the perfect crystal, in VASP (16 atoms): 1,008 s on 32 vCPUs (AMD EPYC).", "a search of a guest's sites and forms on the learned potential PET-MAD (192 atoms): 62 s on 16 vCPUs (AMD EPYC).", "r²SCAN runs of the wide cell without a guest, in VASP, 2 runs (192 atoms): 2,615 to 6,340 s each on 32 vCPUs (AMD EPYC).", "r²SCAN relaxation and single point of a guest at one site, in VASP, 5 runs (192 atoms): 6,132 to 10,453 s each on 32 vCPUs (AMD EPYC, Intel Xeon).", "PBEsol search for the perfect crystal's volume, in VASP (1 atoms): 50 s on 16 vCPUs (AMD EPYC).", "PBEsol single points on r²SCAN's structures, in VASP, 3 runs (192 atoms): 1,729 to 3,418 s each on 32 vCPUs (AMD EPYC).", "RPBE search for the perfect crystal's volume, in VASP (1 atoms): 55 s on 16 vCPUs (AMD EPYC).", "RPBE single points on r²SCAN's structures, in VASP, 3 runs (192 atoms): 2,355 to 3,559 s each on 32 vCPUs (AMD EPYC)."]}